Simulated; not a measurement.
{"formula": "MoCr2C", "space_group": "Cmcm", "property": "surface energy and work function", "of": {"face": "(0 1 0)", "termination": "C, with 2 Cr at 0.72 Å beneath it as cut"}, "method": {"name": "r²SCAN on a slab", "program": "dft", "known_error": "In our r²SCAN tests, work functions were 0.2 eV too low on average and up to 0.7 (37 faces of 16 crystals), and five elements' mean surface energies within 21% of measurement; compounds' are untested."}, "notes": ["The slab has no spin, so any moment that Cr would take up at the face is left out.", "The surface stress is rough: in our test on one face of a metal, it went from 0.8 to 1.9 N/m with the mesh and the thickness.", "The cut breaks 20.4 Cr–C (2.30 Å), 20.4 Cr–Cr (2.39 Å), 20.4 Mo–C (2.29 Å) and 20.4 Mo–Cr (2.79 Å) bonds per nm², for the two new faces together.", "The slab is bare and stoichiometric. A learned potential (PET-OMat) chose its cut and starting positions, from which r²SCAN relaxed it. A reconstruction may have been missed, and no other thickness was tried.", "The remaining notes are on the crystal's structure and ground state.", "r²SCAN puts the magnetic metals Cr, Fe and Co too low in energy beside many of their compounds, so one that has been made can seem unstable, most of all where that element is among its competing phases."], "structure": {"cell": {"a": 2.923, "b": 8.537, "c": 6.708}, "sites": [["Mo", "4c", 0, 0.0602, 0.25], ["Cr", "8f", 0, 0.3503, 0.0589], ["C", "4c", 0, 0.7661, 0.25]], "relaxed_in": "r²SCAN", "starting_structure": "a calculated one from the Alexandria database", "slab": {"atoms": 24, "thickness_A": 12.8, "surface_cell": {"a": 2.92, "b": 6.71, "gamma": 90.0}}}, "values": {"surface_energy_J_per_m2": 2.8, "work_function_eV": 4.72, "tensile_surface_stress_averaged_over_directions_N_per_m": 3.1, "outer_atoms_move_out_from_slab_middle_A": {"C": -0.39}}, "ground_state": {"method": "r²SCAN", "program": "dft", "energy_above_hull_meV_per_atom": 162, "magnetic_order": "none"}, "run_times": {"this_property": ["The learned potential PET-OMat, first guess at the structure, which DFT may not use (8 atoms): 9 s on 4 vCPUs (Intel Xeon).", "The learned potential PET-OMat, screening and relaxations of candidate slabs, 3 runs (at most 112 atoms): from 30 s (1 face) to 2.2 min (13 faces) on 16 vCPUs, summing to 3.4 min.", "r²SCAN relaxation in a fixed cell, 3 runs (cell with vacuum): from 18 s (16 atoms, 104 k-points, 7 steps) to 66 s (64 atoms, 30 k-points, 10 steps) on 16 vCPUs (AMD EPYC), summing to 1.7 min.", "r²SCAN single point, 6 runs: from 10 s (8 atoms, 3,610 k-points) to 48 s (8 atoms, 2,835 k-points) on 16 vCPUs, summing to 2.4 min.", "Together these used 2.0 vCPU-hours.", "These runs were for 3 cuts of its faces together."]}}